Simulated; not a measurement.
{"formula": "CoRhSb2", "space_group": "P-3m1", "property": "magnetic ordering temperature, exchange couplings and magnons", "method": {"name": "r²SCAN linear response, with a classical Monte Carlo", "program": "The DFT code and UppASD 6.0.2"}, "notes": ["The spins are turned slightly, with all the electrons free to relax, and the energy is mapped on E = −Σ J e·e over pairs of unit vectors, so a positive J favours parallel spins.", "The model leaves out anisotropy, which can hold a collinear order against a small gain.", "The Curie–Weiss temperature is much rougher than an ordering temperature, and can have the wrong sign where couplings compete.", "A coupling's neighbours are the number of such pairs that an atom of its first site has, on average.", "The values leave out spin–orbit coupling.", "The remaining notes are on the crystal's structure and ground state.", "r²SCAN puts the magnetic metals Cr, Fe and Co too low in energy beside many of their compounds, so one that has been made can seem unstable, most of all where that element is among its competing phases."], "caution": "Some of these results are doubtful; see the notes after them.", "values": {"neel_temperature_K": null, "mean_field_temperature_K": null, "curie_weiss_temperature_K": -201, "model_keeps_the_order": false, "magnon_bandwidth_meV": null, "mean_spins_with_what_they_induce_μB": {"Co": 0.53}, "chief_couplings": [{"pair": "Co–Co", "distance_Å": 3.92, "neighbours": 6, "spins": "67% opposed", "J_meV": -10.2}, {"pair": "Co–Co", "distance_Å": 5.39, "neighbours": 2, "spins": "parallel", "J_meV": -2.1}, {"pair": "Co–Co", "distance_Å": 6.66, "neighbours": 8, "spins": "half opposed", "J_meV": -0.22}, {"pair": "Co–Co", "distance_Å": 6.66, "neighbours": 4, "spins": "opposed", "J_meV": -0.1}, {"pair": "Co–Co", "distance_Å": 6.78, "neighbours": 4, "spins": "opposed", "J_meV": 0.48}, {"pair": "Co–Co", "distance_Å": 6.78, "neighbours": 2, "spins": "parallel", "J_meV": 0.26}, {"pair": "Co–Co", "distance_Å": 7.83, "neighbours": 2, "spins": "parallel", "J_meV": 2.6}, {"pair": "Co–Co", "distance_Å": 7.83, "neighbours": 4, "spins": "parallel", "J_meV": 1.6}, {"pair": "Co–Co", "distance_Å": 8.66, "neighbours": 6, "spins": "67% opposed", "J_meV": -0.6}, {"pair": "Co–Co", "distance_Å": 8.66, "neighbours": 6, "spins": "67% opposed", "J_meV": 0.1}]}, "structure": {"cell": {"a": 3.915, "c": 5.392}, "sites": [["Co", "1a", 0, 0, 0], ["Rh", "1b", 0, 0, 0.5], ["Sb", "2d", "1/3", "2/3", 0.2333]], "relaxed_in": "r²SCAN", "starting_structure": "a calculated one from the Open Quantum Materials Database"}, "ground_state": {"method": "r²SCAN", "program": "dft", "energy_above_hull_meV_per_atom": 113, "magnetic_order": "antiferromagnetic"}, "notes_on_the_results": {"notes": ["The state that began with all its spins parallel has lost its moments, and lies 6.3 meV per spin above this order in r²SCAN, which is far less than parallel spins do in the model. So its spins don't follow the model, and none of these values can be relied on.", "In this calculation it is a metal.", "All of one atom's couplings add up to: Co +27.5 meV. In such a sum each counts as positive where it favours this order. The model fades them out between 12 and 24 Å, and each sum is of the faded ones, though the chief couplings are given whole. Pairs that the crystal's symmetry relates have different couplings in this order, which no Heisenberg model on a rigid lattice would give. The couplings are therefore averaged, and then add up to: Co +33.5 meV. In the model, parallel spins lie 43 meV per spin above this order, with the structure held.", "In the model this order is stable against every small turn, so no spiral, canting or other order lies lower. That is for the averaged couplings. With those that were calculated, a small turn lowers this order's energy markedly, so a canted state or another order may lie lower.", "In a classical Monte Carlo (UppASD) it orders at 55 K, against 130 K in mean field. Moments this small change their size as they turn, which the model leaves out, so the temperatures may be wrong by a factor of two or more. Couplings that oppose this order cancel 52% of those that favour it. The Monte Carlo's figure is sensitive to errors in that share.", "Magnons, by UppASD's linear spin-wave theory without anisotropy: their band is 237 meV wide, and long waves travel at 140 km/s in the fastest direction. The long waves' speed in the slowest direction couldn't be settled. But the long waves depend too much on distant couplings for that to be given as a value. The higher magnons would be broadened by the electrons' spin flips. The model holds these small moments at a fixed size, so its magnons may be far off.", "Since the couplings that were calculated leave this order far from stable, neither its ordering temperatures nor its magnons count as values.", "The response is on a k-mesh of 819 points, with a smearing of 0.1 eV.", "A metal's distant couplings converge slowly. In our test on 142 metals of up to 16 atoms, by the force theorem, a k-mesh 1.5 times as fine, with the couplings faded out by 36 Å, changed the mean-field temperature by a median 1%. It changed those stiffnesses and magnon speeds that we would give as values by a median 3%, and one in ten by over 14%, and it reversed the order's stability against small turns in 9 of the metals.", "The remaining notes are on the crystal's structure and ground state.", "Only some starts reach its moments, and DFT often gives such a metal moments that the real one lacks, so this one's may not be real."]}, "run_times": {"this_property": ["r²SCAN single point (8 atoms, 100 k-points, spin-polarised, light settings): 11 s on 4 vCPUs (AMD EPYC).", "r²SCAN single point with exchange couplings (8 atoms, 819 k-points, spin-polarised): 19 min on 16 vCPUs (Intel Xeon).", "UppASD, classical Heisenberg Monte Carlo temperature scan with the model's ground state and spin waves (2 spins and 806 couplings per cell, supercells of some thousands of spins): 11 min on 2 vCPUs (AMD EPYC).", "Together these used 5.5 vCPU-hours."]}}